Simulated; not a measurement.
{"step": "AlH2Cl* → AlH2* + Cl*", "face": "θ-CuAl₂(001)", "about": "Part of a network of reactions for the thermal atomic layer deposition of CuAl2 on itself. The slab was cut from the crystal at rev-vdW-DF2's lattice (a = 6.044, c = 4.870 Å), and is 7.1 Å thick, with its lowest 55% of atoms held and Al outermost. In rev-vdW-DF2 it had the lowest surface energy of 29 endings of 9 low-index faces that aren't polar, each in its smallest cell, at chemical potentials midway between those of the film's equilibria with its two neighbouring solids. In rev-vdW-DF2's tests of this slab with Cl, CO and an adatom, a finer k-mesh than the energies' moved an energy of adsorption by up to 0.07 eV (5.8%), a wider cell (where the site was the same) by 0.02 eV (1.8%), and more held layers by 0.10 eV (8.0%), where the percentages are of those energies' mean size. The film is taken to be this form of the crystal, though it may grow in another, or be amorphous.", "method": "Plane-wave PAW DFT in our DFT code. rev-vdW-DF2 made the structures and vibrations, from starts that learned potentials proposed, and r²SCAN+rVV10, optB88-vdW and RPBE are single points on those structures. optB88-vdW is close kin to rev-vdW-DF2, so their agreement shows little, and RPBE has no dispersion, so it binds large fragments too weakly. A star marks what is adsorbed. Each fragment is alone in its cell on a clean face, where a film that grows is crowded and rough. Energies are electronic, with no zero-point energy unless they say so. The slab is Al64Cu24, with its lowest 48 atoms held, in a cell of 1.46 nm² by 25 Å, with a dipole correction. Its k-mesh is 3×3 for structures and 3×3 for energies, which are extrapolated from a Gaussian smearing of 0.2 eV. Each energy had a search for lower electronic states. rev-vdW-DF2's also tested for a magnet, and the other methods have spin only where it found one. Wavenumbers are with the slab held still, so by the reduced mass the stretch of a bond to one of its atoms is too low, by up to about half where that atom is much the lighter. Reactants and products are each at their lowest found, and apart, from runs that aren't among those timed here. Free molecules and solids were relaxed in rev-vdW-DF2 too, in cells and meshes of their own, and each method has one cutoff for them and the slab. Atoms count as bonded within 1.22 times the sum of their covalent radii plus 0.1 Å, and hollows of different stacking aren't told apart.", "search": "The learned potential PET-MAD began 18 scans and 40 guesses with the bonds half made, and refined the lowest, which it also tried at 24 other places. Another learned potential climbed from 32 copies of the lowest tops. DFT tried 4 of the lowest paths, and a lower one may exist. Moves between sites and conformers are taken to be faster than the step. One calculator jumped between all these structures, which is the likely cause of any warning on its trajectory's energy.", "known_errors": ["Against 15 barriers of small molecules on Ru, Rh, Ir and NiAl, derived from measurements (three are those of functionals that match molecular beams, one of them RPBE), the mean absolute error was 0.41 eV (46% of the mean size) in rev-vdW-DF2, 0.50 (55%) in r²SCAN+rVV10, 0.35 (39%) in optB88-vdW and 0.16 (18%) in RPBE. On average rev-vdW-DF2 put the 7 from the gas 0.56 eV (77%) too low, the 5 splittings on the surface 0.29 eV (31%) too low and the 3 recombinations 0.28 eV (22%) too high. In rev-vdW-DF2, 29 differences between them of over 0.2 eV (0.87 on average) were 58% off, and 86% had the right sign. So rev-vdW-DF2 missed our pass mark (0.2 eV and 25%, with differences under 50% off and 85% right in sign). RPBE met it. Trends between faces are barely tested. No measured case had a halogen, a precursor or a large ligand, or was on Mo or a silicide.", "In all 26 whole reactions that were checked against tabulated enthalpies (of metal halides, carbonyls and RuO₄), all four methods put the way from the gaseous precursor to the film too far uphill, by a mean 1.6 to 1.9 eV a molecule (47% to 57% of the mean size). Their spread doesn't show this error, and how it's shared among the steps is unknown.", "A random 162 steps were searched again on PET-MAD alone, about three times as hard and from another seed. In rev-vdW-DF2 its top was over 0.1 eV lower (about 14% of a typical barrier) in 24, and that much higher in 11. Only 10 of the lower ones were converged saddles that lead to the products, and those were at most 0.5 eV lower.", "As a test of the program alone, VASP made r²SCAN+rVV10 single points on the same structures for 1099 steps of smaller fragments without spin. Its barriers differed from our DFT code's by a mean 0.004 eV (0.6% of their mean size), and by at most 0.03."], "outcome": "The top is a saddle that was converged on DFT's forces, with a negative curvature along its mode. DFT relaxations from its two sides gave the structures before and after it. Those could stop at 0.05 eV/Å, so either may be a shelf and no true minimum.", "top_above_the_reactants_eV": {"rev-vdW-DF2": 0.25, "r²SCAN+rVV10": 0.47, "optB88-vdW": 0.18, "RPBE": 0.25, "range": "0.29 eV, 101% of their mean size (0.29 eV without RPBE)"}, "top_above_the_free_molecule_eV": {"rev-vdW-DF2": -1.51, "r²SCAN+rVV10": -1.6, "optB88-vdW": -1.55, "RPBE": -1.05, "range": "0.55 eV, 39% of their mean size (0.09 eV without RPBE)", "signs": "agree"}, "reaction_energy_eV": {"rev-vdW-DF2": 0.0, "r²SCAN+rVV10": 0.18, "optB88-vdW": -0.03, "RPBE": 0.02, "range": "0.21 eV, of values near zero (0.21 eV without RPBE)", "signs": "too near zero to tell"}, "rates": {"about": "By transition-state theory, at kT/h over the highest in free energy of the top and the two sides, with no tunnelling, diffusion or count of equivalent paths. Where two fragments meet, a constant is per site, and is to be multiplied by both coverages. The adsorbate's atoms vibrate harmonically on a rigid slab, with imaginary modes and those under 50 cm⁻¹ raised to that, which understates the entropy of what is loosely bound.", "°C": [200, 300, 400], "forward": {"rev-vdW-DF2_zero_point_change_to_the_top_eV": -0.04, "rev-vdW-DF2_prefactor_over_the_top_at_300_°C_per_s": "3.7e+12", "log10_rate_constant_per_s": {"rev-vdW-DF2": [10.2, 10.7, 11.0], "r²SCAN+rVV10": [7.9, 8.7, 9.4], "optB88-vdW": [11.0, 11.3, 11.5], "RPBE": [10.2, 10.7, 11.0], "range": [3.1, 2.6, 2.1], "range_without_RPBE": [3.1, 2.6, 2.1]}}, "backward": {"rev-vdW-DF2_zero_point_change_to_the_top_eV": -0.01, "rev-vdW-DF2_prefactor_over_the_top_at_300_°C_per_s": "4.1e+12", "log10_rate_constant_per_s": {"rev-vdW-DF2": [9.9, 10.4, 10.8], "r²SCAN+rVV10": [9.5, 10.1, 10.5], "optB88-vdW": [10.4, 10.8, 11.1], "RPBE": [10.1, 10.6, 10.9], "range": [0.9, 0.7, 0.6], "range_without_RPBE": [0.9, 0.7, 0.6]}}, "from_the_gas": {"about": "Of an ideal gas that is trapped at every collision, and then either leaves or takes this step, on 15 sites a nm².", "collisions_per_site_and_s_at_10_Pa": [10000.0, 9100.0, 8400.0], "log10_chance_per_collision": {"rev-vdW-DF2": [0.0, 0.0, 0.0], "r²SCAN+rVV10": [0.0, 0.0, 0.0], "optB88-vdW": [0.0, 0.0, 0.0], "RPBE": [0.0, 0.0, 0.0], "range": [0.0, 0.0, 0.0], "range_without_RPBE": [0.0, 0.0, 0.0]}}}, "in_rev-vdW-DF2": {"apart": {"AlH2Cl*": "Al to 4 Al and 1 Cu; H to 1 Al (×2)", "AlH2*": "Al to 4 Al and 1 Cu; H to 1 Al (×2)", "Cl*": "Cl to 1 Al"}, "along_the_path": {"before": {"eV_against_the_top_on_the_structures_mesh": -0.24, "parting_Al1–Cl2_Å": 2.27, "bonded": "Al to 2 Al; Cl to 1 Al; H to 1 Al"}, "top": {"eV_against_the_top_on_the_structures_mesh": 0.0, "parting_Al1–Cl2_Å": 3.02, "bonded": "Al to 3 Al; Cl to 1 Al; H to 1 Al"}, "after": {"eV_against_the_top_on_the_structures_mesh": 0.0, "parting_Al1–Cl2_Å": 3.27, "bonded": "Al to 3 Al; Cl to 1 Al; H to 1 Al"}}, "at_the_top": {"bonds_to_the_slab_Å": {"Al1–Al(s)": [2.68, 2.69, 2.69], "Cl2–Al(s)": [2.22], "H4–Al(s)": [1.74]}, "own_bonds_Å": {"Al1–H3": 1.59, "Al1–H4": 1.75}, "bader_charge_e": -1.08, "bader_charges_e": {"Al1": 1.28, "Cl2": -0.84, "H3": -0.67, "H4": -0.85}, "work_function_eV": {"clean": 4.06, "with_it": 4.53}, "largest_move_of_a_slab_atom_Å": 0.41, "wavenumbers_cm-1": "14i 67 101 152 236 259 363 454 564 1210 1293 1858", "structure_Å": "Al1 0.00 0.00 2.18; Cl2 2.17 -2.07 2.49; H3 0.22 0.21 3.74; H4 -0.76 -1.55 1.86; Al(s) -1.35 1.43 0.34; Al(s) -0.57 -1.64 0.13; Al(s) 1.45 0.40 -0.03; Al(s) 2.54 -2.48 0.33"}}, "notes": ["No barrier was sought between the gas and its adsorbed state."], "run_times": ["a search for a fragment's poses with the learned potential PET-MAD (92 atoms): 219 s on 16 vCPUs (AMD EPYC).", "a search for a step's saddles with the learned potential PET-MAD (92 atoms): 952 s on 16 vCPUs (AMD EPYC).", "rev-vdW-DF2 search for a saddle and its ends in our DFT code, with the learned potential PET-MAD choosing the steps, 2 runs (92 atoms): 544 to 1,125 s each on 16 vCPUs (AMD EPYC).", "rev-vdW-DF2 relaxation of a slab in our DFT code (88 atoms): 45 s on 16 vCPUs (AMD EPYC).", "rev-vdW-DF2 single point on a slab in our DFT code, with a search for lower electronic states, 3 runs (88 to 92 atoms): 29 to 326 s each on 16 vCPUs (AMD EPYC).", "r²SCAN+rVV10 single point on a slab in our DFT code, with a search for lower electronic states, 2 runs (88 to 92 atoms): 112 to 248 s each on 16 vCPUs (AMD EPYC).", "optB88-vdW single point on a slab in our DFT code, with a search for lower electronic states, 2 runs (88 to 92 atoms): 32 to 53 s each on 16 vCPUs (AMD EPYC).", "RPBE single point on a slab in our DFT code, with a search for lower electronic states, 2 runs (88 to 92 atoms): 34 to 60 s each on 16 vCPUs (AMD EPYC).", "searches for saddles and their ends with a learned potential, and not DFT (92 atoms): 5 s on one shared H100.", "rev-vdW-DF2 force constants of an adsorbate by finite differences in our DFT code (92 atoms): 545 s on 16 vCPUs (AMD EPYC)."]}